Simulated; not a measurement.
{"step": "N2H4* → NH2NH* + H*", "covered_by": "O*, 15 in the cell, or 13.5 a nm²", "face": "Mo(321)", "about": "Part of a network of reactions for the thermal atomic layer deposition of Mo on itself. The slab was cut from the crystal at rev-vdW-DF2's lattice (a = 3.149 Å), and is 8.2 Å thick, with its lowest 45% of atoms held. It has narrow (110) terraces, between close-packed steps. In rev-vdW-DF2's tests of this slab with Cl, CO and an adatom, a finer k-mesh than the energies' moved an energy of adsorption by up to 0.02 eV (0.9%), a wider cell (where the site was the same) by 0.010 eV (0.5%), and more held layers by 0.007 eV (0.4%), where the percentages are of those energies' mean size.", "method": "Plane-wave PAW DFT in our DFT code. rev-vdW-DF2 made the structures and vibrations, from starts that learned potentials proposed, and r²SCAN+rVV10, optB88-vdW and RPBE are single points on those structures. optB88-vdW is close kin to rev-vdW-DF2, so their agreement shows little. RPBE has no dispersion, so it binds large fragments too weakly, to the slab and to each other. A star marks what is adsorbed. Energies are electronic, with no zero-point energy unless they say so. PET-MAD ran with D3 dispersion. The slab is Mo66, with its lowest 30 atoms held, in a cell of 1.11 nm² by 25 Å, with a dipole correction. Its k-mesh is 2×2 shifted for structures and 3×3 for energies, which are extrapolated from a Gaussian smearing of 0.2 eV. Each energy had a search for lower electronic states. rev-vdW-DF2's also tested for a magnet, and the other methods have spin only where it found one. In a bond or a structure the slab's atoms are marked (s) and the layer's (l), and z is from the slab's highest atom under the layer alone. Atoms count as bonded within 1.22 times the sum of their covalent radii plus 0.1 Å, and hollows of different stacking aren't told apart. Wavenumbers are with the slab held still, so by the reduced mass the stretch of a bond to one of its atoms is too low, by up to about half where that atom is much the lighter. The layer is held still too, so the stretch of a heavy atom's bond to one of its light atoms can be several times too low. The layer's copies are spectators, and whatever the equation names is added to them. Every structure has that same count, which stay whole on the slab but are arranged anew, and its energy is taken against the layer alone, as its own search arranged it, which needn't be the lowest way. What is added can squeeze the spectators into the rest of a small cell, which can cost more than on a wide face at this coverage. Only a metal atom that is added, bare or in a complex, may bond to spectators, and not if one of its ligands is their like. Any other bond to one counts as another species, and so as another step. Whether such a layer would form, or last at a process's temperature, isn't tested here. Each reactant and product is at its lowest found, in a cell of its own with the whole layer.", "the_layer_alone_in_rev-vdW-DF2": {"copies_by_their_bonds": {"O to 3 Mo": 7, "O to 4 Mo": 5, "O to 2 Mo": 3}}, "search": "The learned potential PET-MAD began 18 scans and 40 guesses with the bonds half made, tried tops in 112 further arrangements of the spectators, and refined the lowest. DFT tried 2 of its lowest paths, and a lower one may exist. Moves between sites, of the spectators too, are taken to be faster than the step.", "known_errors": ["Against 15 barriers of small molecules on Ru, Rh, Ir and NiAl, derived from measurements (three are those of functionals that match molecular beams, one of them RPBE), the mean absolute error was 0.41 eV (46% of the mean size) in rev-vdW-DF2, 0.50 (55%) in r²SCAN+rVV10, 0.35 (39%) in optB88-vdW and 0.16 (18%) in RPBE. On average rev-vdW-DF2 put the 7 from the gas 0.56 eV (77%) too low, the 5 splittings on the surface 0.29 eV (31%) too low and the 3 recombinations 0.28 eV (22%) too high. In rev-vdW-DF2, 29 differences between them of over 0.2 eV (0.87 on average) were 58% off, and 86% had the right sign. So rev-vdW-DF2 missed our pass mark (0.2 eV and 25%, with differences under 50% off and 85% right in sign). RPBE met it. Trends between faces are barely tested. No measured case had a halogen, a precursor or a large ligand, or was on Mo or a silicide.", "That check is of clean faces. Among spectators only two values were checked, water's binding among O on Ru and CO's barrier to burning among O on Rh (with 0.44 of a layer, against the measured 0.5), and the mean absolute error was 0.18 eV (20% of the mean size) in rev-vdW-DF2, 0.33 (37%) in r²SCAN+rVV10, 0.18 (21%) in optB88-vdW and 0.27 (30%) in RPBE. These are too few for a pass.", "A lower arrangement may exist. A fragment that is no step's reactant has seldom had such a start.", "Of 161 random states and tops on covered faces, a search twice as long from another seed found one lower by over 0.1 eV for 29 (18%), by 1.12 eV at most, and only a higher one for 25. It found one for 1 of the 2 that had none.", "In 14 random cases with no spin in the narrower cells, VASP's r²SCAN+rVV10 gave the saddles' heights over their two ends within 0.008 eV of this program's on average (1.0% of their mean size), and 0.04 eV at worst."], "outcome": "The top is a saddle that was converged on DFT's forces, with a negative curvature along its mode. DFT relaxations from its two sides gave the structures before and after it. Those could stop at 0.05 eV/Å, so either may be a shelf and no true minimum.", "top_above_the_reactants_eV": {"covered": {"rev-vdW-DF2": 1.54, "r²SCAN+rVV10": 1.65, "optB88-vdW": 1.57, "RPBE": 1.55, "range": "0.11 eV, 7% of their mean size (0.11 eV without RPBE)"}, "clean": {"rev-vdW-DF2": 0.6, "r²SCAN+rVV10": 0.65, "optB88-vdW": 0.66, "RPBE": 0.81}}, "in_rev-vdW-DF2": {"apart": {"N2H4*": "N to 1 Mo (×2)", "H*": "H to 2 Mo", "NH2NH*": "N to 2 Mo; N to 1 Mo"}, "along_the_path": {"before": {"eV_against_the_top_on_the_structures_mesh": -1.44, "parting_N1–H2_Å": 1.03, "bonded": "N to 1 Mo (×2)"}, "top": {"eV_against_the_top_on_the_structures_mesh": 0.0, "parting_N1–H2_Å": 1.34, "bonded": "N to 1 Mo (×2); H to 1 Mo"}, "after": {"eV_against_the_top_on_the_structures_mesh": -1.55, "parting_N1–H2_Å": 2.73, "bonded": "N to 2 Mo; H to 2 Mo; N to 1 Mo"}}, "at_the_top": {"bonds_to_the_slab_Å": {"N1–Mo(s)": [2.14], "H2–Mo(s)": [1.87], "N4–Mo(s)": [2.24]}, "own_bonds_Å": {"N1–H2": 1.34, "N1–H3": 1.02, "N1–N4": 1.49, "N4–H5": 1.03, "N4–H6": 1.03}, "bader_charge_e": -0.08, "bader_charges_e": {"N1": -0.71, "H2": 0.12, "H3": 0.41, "N4": -0.72, "H5": 0.42, "H6": 0.4}, "work_function_eV": {"the_layer_alone": 6.05, "with_it": 5.25}, "wavenumbers_cm-1": "1341i 107 151 192 341 368 565 596 701 959 1102 1184 1392 1457 1539 3296 3382 3397", "to_the_nearest_spectators_Å": ["N1–O(l) 2.69", "N4–O(l) 2.72", "N4–O(l) 2.88"], "structure_Å": "N1 0.00 0.00 1.86; H2 -0.71 1.07 1.48; H3 -0.67 -0.66 2.27; N4 1.33 -0.67 1.79; H5 2.04 0.07 1.86; H6 1.43 -1.28 2.61; Mo(s) -0.58 0.22 -0.19; Mo(s) 1.53 -1.70 -0.19; O(l) -1.98 -1.11 0.42; O(l) 2.93 -0.13 -0.35; O(l) 0.10 -2.92 0.48"}}, "doubts": ["The barrier to getting through the layer from the gas has no estimate here, and may be what limits this step."], "run_times": ["a search for a fragment's layers with the learned potential PET-MAD (92 atoms): 1,956 s on 16 vCPUs (AMD EPYC).", "anneals by molecular dynamics, and relaxations with a learned potential, and not DFT (81 atoms): 141 s on one shared H100.", "relaxations with a learned potential, and not DFT (81 atoms): 2 s on one shared H100.", "rev-vdW-DF2 relaxation of a slab in our DFT code, 4 runs (81 atoms): 82 to 130 s each on 16 vCPUs (AMD EPYC).", "rev-vdW-DF2 single point on a slab in our DFT code, with a search for lower electronic states, 3 runs (81 to 87 atoms): 31 to 538 s each on 16 vCPUs (AMD EPYC).", "a search for a fragment's poses with the learned potential PET-MAD (72 atoms): 180 s on 16 vCPUs (AMD EPYC).", "a search for a step's saddles with the learned potential PET-MAD, 2 runs (72 to 87 atoms): 1,062 to 1,616 s each on 16 vCPUs (AMD EPYC).", "a search for a fragment's poses among spectators with the learned potential PET-MAD (87 atoms): 511 s on 16 vCPUs (Intel Xeon).", "rev-vdW-DF2 search for a saddle and its ends in our DFT code, with the learned potential PET-MAD choosing the steps (87 atoms): 844 s on 16 vCPUs (AMD EPYC).", "r²SCAN+rVV10 single point on a slab in our DFT code, with a search for lower electronic states, 2 runs (81 to 87 atoms): 199 to 281 s each on 16 vCPUs (AMD EPYC, Intel Xeon).", "optB88-vdW single point on a slab in our DFT code, with a search for lower electronic states, 2 runs (81 to 87 atoms): 62 to 76 s each on 16 vCPUs (AMD EPYC).", "RPBE single point on a slab in our DFT code, with a search for lower electronic states, 2 runs (81 to 87 atoms): 53 to 114 s each on 16 vCPUs (AMD EPYC, Intel Xeon).", "rev-vdW-DF2 force constants of an adsorbate by finite differences in our DFT code (87 atoms): 540 s on 16 vCPUs (AMD EPYC)."]}